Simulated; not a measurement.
{"formula": "Cu3Zn", "space_group": "Pm-3m", "property": "plasma frequency and Fermi velocity", "method": {"name": "r²SCAN", "program": "The DFT code and BoltzTraP2 26.3.1", "known_error": "In our tests on 28 metals, its plasma frequencies missed the measured ones by 13% in the median and were mostly too high, most of all in the magnets Fe and FeSn, at 1.7 and 2.6 times the measured."}, "notes": ["BoltzTraP2 interpolated the bands from 385 irreducible k-points. The sums over the Fermi surface are at 300 K, without spin–orbit coupling. The plasma frequency is Drude's, unscreened. All electrons are taken to have one mean free path λ, which isn't calculated. Correlations that make electrons heavier are left out."], "values": {"plasma_frequency_eV": 9.14, "rms_fermi_velocity_1e5_m_per_s": 11.6, "resistivity_times_mean_free_path_1e-16_ohm_m2": 6.96}, "structure": {"cell": {"a": 3.625}, "sites": [["Cu", "3c", 0, 0.5, 0.5], ["Zn", "1a", 0, 0, 0]], "relaxed_in": "r²SCAN", "starting_structure": "a calculated one from the Alexandria database"}, "ground_state": {"method": "r²SCAN", "program": "dft", "energy_above_hull_meV_per_atom": 0, "magnetic_order": "none"}, "notes_on_the_results": {"notes": ["On their own k-mesh, these sums have 0.28 states per eV and atom at the Fermi level."]}, "run_times": {"this_property": ["r²SCAN single point with band energies, 5 runs (4 atoms, 11×11×11 k-mesh): from 7 s (bands at 70 k-points) to 11 s (bands at 320 k-points) on 4 vCPUs (AMD EPYC), summing to 47 s.", "BoltzTraP2, band interpolation and Boltzmann transport, 3 runs (4 atoms, 3 bands): from 7 s (70 irreducible k-points) to 8 s (168 irreducible k-points) on 4 vCPUs (AMD EPYC), summing to 22 s.", "Together these used 4.6 vCPU-minutes."]}}